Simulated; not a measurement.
{"formula": "La4Ir2Te", "space_group": "R-3m", "property": "orbital make-up of the electronic states", "method": {"name": "r²SCAN+rVV10, with Löwdin's projections of the states", "program": "our DFT code", "known_error": "In our tests on 61 crystals, our DFT code and VASP agreed within 0.05 eV on a centre and 1 point on a share nine times in ten, but another choice of orbitals often changes a share by 10 to 60% of itself, and typically moves a centre by 0.1 eV, or by 0.3 for an early metal's d and 0.7 for a metal's p."}, "notes": ["Our DFT code projects the states on free atoms' orbitals, made orthogonal by Löwdin's method, and our own script averages over energy, so counts and shares are approximate.", "A shell's centre is the mean energy of the middle 80% of its filled states, over all its element's atoms, and its marks are the means around their 10% and 90% points. Its count includes its share of the bonds, so a formally empty shell has one too.", "Energies are from the Fermi level, and states are counted down to −12 eV, or −17 for La 5d, Te 5s and Te 5p. A shell may have gaps between its marks, so its centre is a mean and needn't be a level. Weight in a distant band can pull a mark far out, and the centre too.", "Densities of states are of both spins, and are converged to about 5%, except beside narrow peaks and in dips. Those at the Fermi level are averaged over about 0.1 eV, so beside a steep edge they take in its tail.", "The rest of the states lies in shells that aren't named, such as most elements' outer s, or in no orbital, as between the atoms. Most metals' empty p shells aren't projected on, so their neighbours' counts and shares take in part of that weight.", "The d shell of La is wide enough to take in part of the neighbours' states, so its weight in the filled states and at the Fermi level can be too high.", "The f shell of La is empty in the free atom, so its count is mixed in from other states, and its weight in the filled states and at the Fermi level depends much on the projection.", "These states are calculated without spin–orbit coupling, which would split Ir 5d and Te 5p."], "structure": {"cell": {"a": 4.263, "c": 41.786}, "sites": [["La", "6c", 0, 0, 0.1259], ["La", "6c", 0, 0, 0.2804], ["Ir", "6c", 0, 0, 0.4255], ["Te", "3a", 0, 0, 0]], "relaxed_in": "r²SCAN+rVV10", "starting_structure": "a calculated one from the Alexandria database"}, "values": {"filled_shells": {"La 5d": {"electrons_per_atom": 2.0, "centre_eV": -2.42, "lower_mark_eV": -3.9, "upper_mark_eV": -0.4}, "La 4f": {"electrons_per_atom": 0.2, "centre_eV": -2.22, "lower_mark_eV": -3.2, "upper_mark_eV": -0.5}, "Ir 5d": {"electrons_per_atom": 8.0, "centre_eV": -2.58, "lower_mark_eV": -3.3, "upper_mark_eV": -2.1}, "Te 5s": {"electrons_per_atom": 1.6, "centre_eV": -11.27, "lower_mark_eV": -11.5, "upper_mark_eV": -10.9}, "Te 5p": {"electrons_per_atom": 4.5, "centre_eV": -2.93, "lower_mark_eV": -4.0, "upper_mark_eV": -1.8}}, "states_at_the_fermi_level_per_eV_per_atom": 0.37, "mean_states_per_eV_per_atom_in_ranges_from_the_fermi_level": {"−1.5 to 0 eV": 0.38, "−0.3 to 0 eV": 0.48, "0 to 0.3 eV": 0.29, "0 to 1.5 eV": 1.03}, "shares_at_the_fermi_level_percent": {"La 5d": 67, "La 4f": 6, "Ir 5d": 5, "Te 5p": 1, "the rest": 21}, "states_at_the_fermi_level_per_eV_per_atom_of_its_element": {"La 5d": 0.43, "La 4f": 0.037, "Ir 5d": 0.058, "Te 5s": 0.01, "Te 5p": 0.033}}, "ground_state": {"method": "r²SCAN+rVV10", "program": "our DFT code", "energy_above_hull_meV_per_atom": 24, "magnetic_order": "none"}, "notes_on_the_results": {"notes": ["Within 1.5 eV of the Fermi level the density of states, per eV and atom and averaged over about 0.1 eV, is highest (1.67) at +1.05 eV. Within 1.5 eV of the Fermi level it is lowest (0.020) at −1.45 eV."]}, "run_times": {"this_property": ["Our DFT code, r²SCAN+rVV10 single point with density of states (7 atoms, 10×10×10 k-mesh, 18×18×18 k-mesh for the density of states): 47 s on 16 vCPUs (AMD EPYC)."]}}